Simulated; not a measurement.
{"formula": "Y4Co2Ga5", "space_group": "P2/m", "property": "orbital make-up of the electronic states", "method": {"name": "r²SCAN, with Löwdin's projections of the states", "program": "our DFT code", "known_error": "In our tests on 61 crystals, our DFT code and VASP agreed within 0.05 eV on a centre and 1 point on a share nine times in ten, but another choice of orbitals often changes a share by 10 to 60% of itself, and typically moves a centre by 0.1 eV, or by 0.3 for an early metal's d and 0.7 for a metal's p."}, "notes": ["Our DFT code projects the states on free atoms' orbitals, made orthogonal by Löwdin's method, and our own script averages over energy, so counts and shares are approximate.", "A shell's centre is the mean energy of the middle 80% of its filled states, over all its element's atoms, and its marks are the means around their 10% and 90% points. Its count includes its share of the bonds, so a formally empty shell has one too.", "Energies are from the Fermi level, and states are counted down to −12 eV, or −17 for Y 4d, Ga 4s and Ga 4p. A shell may have gaps between its marks, so its centre is a mean and needn't be a level. Weight in a distant band can pull a mark far out, and the centre too.", "Densities of states are of both spins, and are converged to about 5%, except beside narrow peaks and in dips. Those at the Fermi level are averaged over about 0.1 eV, so beside a steep edge they take in its tail.", "The rest of the states lies in shells that aren't named, such as most elements' outer s, or in no orbital, as between the atoms. Most metals' empty p shells aren't projected on, so their neighbours' counts and shares take in part of that weight.", "The d shell of Y is wide enough to take in part of the neighbours' states, so its weight in the filled states and at the Fermi level can be too high.", "The remaining notes are on the crystal's structure and ground state.", "r²SCAN puts the magnetic metals Cr, Fe and Co too low in energy beside many of their compounds, so one that has been made can seem unstable, most of all where that element is among its competing phases.", "r²SCAN can give a metal moments that are too large, or that the real one lacks, and can choose the wrong order."], "caution": "The crystal's structure or ground state is in some doubt; see the notes after the results.", "structure": {"cell": {"a": 7.011, "b": 3.567, "c": 8.971, "beta": 94.91}, "sites": [["Y", "2m", 0.2477, 0, 0.5602], ["Y", "2m", 0.331, 0, 0.1359], ["Co", "2n", 0.4402, 0.5, 0.3734], ["Ga", "1b", 0, 0.5, 0], ["Ga", "2n", 0.0638, 0.5, 0.3003], ["Ga", "2n", 0.3108, 0.5, 0.8401]], "relaxed_in": "r²SCAN", "starting_structure": "a guess, made by putting other elements into a structure that a learned potential had relaxed, and scaling its cell"}, "values": {"filled_shells": {"Y 4d": {"electrons_per_atom": 2.2, "centre_eV": -2.14, "lower_mark_eV": -5.7, "upper_mark_eV": -0.4}, "Co 3d": {"electrons_per_atom": 7.8, "centre_eV": -2.0, "lower_mark_eV": -3.2, "upper_mark_eV": -0.8}, "Ga 4s": {"electrons_per_atom": 1.1, "centre_eV": -6.25, "lower_mark_eV": -8.5, "upper_mark_eV": -2.8}, "Ga 4p": {"electrons_per_atom": 2.2, "centre_eV": -2.39, "lower_mark_eV": -6.5, "upper_mark_eV": -0.4}}, "states_at_the_fermi_level_per_eV_per_atom": 0.57, "mean_states_per_eV_per_atom_in_ranges_from_the_fermi_level": {"−1.5 to 0 eV": 0.77, "−0.3 to 0 eV": 0.59, "0 to 0.3 eV": 0.57, "0 to 1.5 eV": 0.56}, "shares_at_the_fermi_level_percent": {"Y 4d": 36, "Ga 4p": 35, "Co 3d": 19, "Ga 4s": 3, "the rest": 7}, "states_at_the_fermi_level_per_eV_per_atom_of_its_element": {"Y 4d": 0.56, "Co 3d": 0.6, "Ga 4s": 0.033, "Ga 4p": 0.44}}, "ground_state": {"method": "r²SCAN", "program": "our DFT code", "energy_above_hull_meV_per_atom": 189, "magnetic_order": "antiferromagnetic", "kind_of_order_is_decided_in_this_method": false}, "notes_on_the_results": {"notes": ["Within 1.5 eV of the Fermi level the density of states, per eV and atom and averaged over about 0.1 eV, is highest (0.96) at the lower end of that range. Within 1.5 eV of the Fermi level it is lowest (0.51) at +0.80 eV.", "The remaining notes are on the crystal's structure and ground state.", "Started from a learned potential's guess instead, DFT relaxes the crystal into another form, with space group P2/m and 20.84 Å³ per atom, which is 30 meV per atom lower, and which the energy above the hull doesn't count.", "The magnetic order is undecided, since the lowest states are too close to rank with confidence."]}, "run_times": {"this_property": ["Our DFT code, r²SCAN single point with density of states (22 atoms, 120 k-points, 756-point k-mesh for the density of states, spin-polarised): 11 min on 16 vCPUs (AMD EPYC)."]}}